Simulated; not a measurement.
{"formula": "LiBeF3", "space_group": "C2/c", "property": "effective masses", "method": {"name": "r²SCAN without spin–orbit coupling or phonons, as the bare bands' conductivity masses, averaged over each edge's carriers at 300 K", "program": "The DFT code and BoltzTraP2 26.3.1", "known_error": "We have no test on bands as narrow as its holes', whose masses depend strongly on the functional, and whose real carriers often hop as small polarons, while in our tests the electrons' masses of 12 semiconductors were 8% off HSE06's."}, "notes": ["A carrier's mass is the harmonic mean over directions.", "The distance to the next band is the least at one k-point, among the states within 0.1 eV of the edge.", "Coordinates of k are in the reciprocal axes of the conventional cell.", "The remaining notes are on the crystal's structure and ground state.", "The gap of a halide in r²SCAN is typically 25 to 35% too narrow, by our tests."], "caution": "The crystal's structure or ground state is in some doubt; see the notes after the results.", "structure": {"cell": {"a": 9.14, "b": 8.508, "c": 4.825, "beta": 104.59}, "sites": [["Li", "4e", 0, 0.0997, 0.25], ["Li", "4e", 0, 0.7426, 0.25], ["Be", "8f", 0.2016, 0.4111, 0.2763], ["F", "8f", 0.1242, 0.0919, 0.6423], ["F", "8f", 0.1237, 0.2648, 0.1327], ["F", "8f", 0.1489, 0.4468, 0.5596]], "relaxed_in": "r²SCAN", "starting_structure": "a calculated one from the Alexandria database"}, "values": {"electron_mass_mₑ": 0.73, "electron_masses_by_direction_mₑ": {"at 5° from the normal to the ab plane": 0.69, "along b": 0.72, "at 5° from a": 0.77}, "electron_density_of_states_mass_mₑ": 0.72, "effective_density_of_conduction_states_at_300_K_per_cm3": 1.5e+19, "conduction_bottom_at": "Γ", "distance_to_the_next_conduction_band_eV": 3.01, "hole_mass_mₑ": 5.1, "hole_masses_by_direction_mₑ": {"along [10−1]": 2.0, "along b": 19, "at 25° from the normal to the ab plane": 22}, "hole_density_of_states_mass_mₑ": 8.1, "effective_density_of_valence_states_at_300_K_per_cm3": 5.8e+20, "valence_top_at": "zone-boundary point k = (1, 0, 0)", "distance_to_the_next_valence_band_eV": 0.11}, "ground_state": {"method": "r²SCAN", "program": "dft", "energy_above_hull_meV_per_atom": 0, "magnetic_order": "none"}, "notes_on_the_results": {"notes": ["The remaining notes are on the crystal's structure and ground state.", "The crystal's relaxation moved far from the starting structure."]}, "run_times": {"this_property": ["r²SCAN single point with band energies, 5 runs (20 atoms, 48 k-points): from 8 s (bands at 93 k-points) to 11 s (bands at 320 k-points) on 16 vCPUs (Intel Xeon), summing to 47 s.", "BoltzTraP2, band interpolation and Boltzmann transport (20 atoms, 6 bands, 624 irreducible k-points): 8 s on 4 vCPUs (AMD EPYC).", "Together these used 13 vCPU-minutes."]}}